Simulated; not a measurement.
{"formula": "Au2Al2Sn", "space_group": "P6_3/mmc", "property": "surface energy and work function", "of": {"face": "(0 0 0 1)", "termination": "half a plane of Sn, with Au at 1.48 Å beneath it as cut"}, "method": {"name": "r²SCAN on a slab", "program": "dft", "known_error": "In our r²SCAN tests, work functions were 0.2 eV too low on average and up to 0.7 (37 faces of 16 crystals), and five elements' mean surface energies within 21% of measurement; compounds' are untested."}, "notes": ["The surface stress is rough: in our test on one face of a metal, it went from 0.8 to 1.9 N/m with the mesh and the thickness.", "The cut leaves half of one plane on each side, and a face that ends in a whole plane can have very different values.", "The cut breaks 19.2 Al–Sn (3.39 Å), 19.2 Au–Sn (2.87 Å) and 6.4 Au–Au (2.96 Å) bonds per nm², for the two new faces together.", "The slab is bare and stoichiometric. A learned potential (PET-OMat) chose its cut and starting positions, from which r²SCAN relaxed it. A reconstruction may have been missed, and no other thickness was tried.", "The values leave out spin–orbit coupling."], "structure": {"cell": {"a": 4.252, "c": 12.71}, "sites": [["Au", "4f", "1/3", "2/3", 0.1334], ["Al", "4f", "1/3", "2/3", 0.5665], ["Sn", "2b", 0, 0, 0.25]], "relaxed_in": "r²SCAN", "starting_structure": "a calculated one, made by putting other elements into a structure from the Materials Project or the Crystallography Open Database and relaxing it with the learned potential PET-OMat", "slab": {"atoms": 20, "thickness_A": 12.7, "surface_cell": {"a": 4.25, "b": 7.36, "gamma": 90.0}}}, "values": {"surface_energy_J_per_m2": 0.9, "work_function_eV": 4.55, "tensile_surface_stress_averaged_over_directions_N_per_m": -0.1, "outer_atoms_move_out_from_slab_middle_A": {"Sn": -0.25}}, "ground_state": {"method": "r²SCAN", "program": "dft", "energy_above_hull_meV_per_atom": 9, "magnetic_order": "none"}, "notes_on_the_results": {"notes": ["Another cut of this face gives 0.9 J/m², as the mean of its two sides."]}, "run_times": {"this_property": ["The learned potential PET-OMat, first guess at the structure, which DFT may not use (10 atoms): 7 s on 4 vCPUs (Intel Xeon).", "The learned potential PET-OMat, screening and relaxations of candidate slabs, 3 runs (at most 112 atoms): from 58 s (1 face) to 5.5 min (15 faces) on 16 vCPUs (AMD EPYC), summing to 7.6 min.", "r²SCAN relaxation in a fixed cell, 4 runs (cell with vacuum): from 15 s (10 atoms, 81 k-points, 4 steps) to 1.7 min (30 atoms, 27 k-points, 5 steps) on 16 vCPUs (Intel Xeon), summing to 3.7 min.", "r²SCAN single point, 4 runs (10 atoms): from 27 s (169 k-points, cell with vacuum) to 3.1 min (1,235 k-points) on 4 vCPUs (Intel Xeon), summing to 5.7 min.", "r²SCAN single point, 4 runs: from 21 s (20 atoms, 624 k-points) to 2.3 min (30 atoms, 65 k-points, cell with vacuum) on 16 vCPUs, summing to 4.0 min.", "Together these used 4.5 vCPU-hours.", "These runs were for 4 cuts of its faces together."]}}